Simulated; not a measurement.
{"formula": "AgAuNb2Se4", "space_group": "P-3m1", "property": "plasma frequency and Fermi velocity", "method": {"name": "r²SCAN", "program": "The DFT code and BoltzTraP2 26.3.1", "known_error": "In our tests on 28 metals, its plasma frequencies missed the measured ones by 13% in the median and were mostly too high, most of all in the magnets Fe and FeSn, at 1.7 and 2.6 times the measured."}, "notes": ["BoltzTraP2 interpolated the bands from 1007 irreducible k-points. The sums over the Fermi surface are at 300 K, without spin–orbit coupling. The plasma frequency is Drude's, unscreened. All electrons are taken to have one mean free path λ, which isn't calculated. Correlations that make electrons heavier are left out.", "The remaining notes are on the crystal's structure and ground state.", "r²SCAN puts Cu's and Ag's filled d levels too high, so such a compound's gap is typically 0.6 to 1.1 eV too narrow, and can close."], "caution": "Some of these results are doubtful; see the notes after them.", "values": {"plasma_frequency_eV": 1.14, "rms_fermi_velocity_1e5_m_per_s": 2.82, "resistivity_times_mean_free_path_1e-16_ohm_m2": 114, "lowest_plasma_frequency_eV": 1.12, "highest_plasma_frequency_eV": 1.16, "resistivity_times_mean_free_path_along_best_axis_1e-16_ohm_m2": 100, "resistivity_times_mean_free_path_along_worst_axis_1e-16_ohm_m2": 157}, "structure": {"cell": {"a": 3.485, "c": 16.433}, "sites": [["Ag", "1a", 0, 0, 0], ["Au", "1b", 0, 0, 0.5], ["Nb", "2d", "1/3", "2/3", 0.2523], ["Se", "2c", 0, 0, 0.1527], ["Se", "2c", 0, 0, 0.3516]], "relaxed_in": "r²SCAN", "starting_structure": "a calculated one from the Open Quantum Materials Database"}, "ground_state": {"method": "r²SCAN", "program": "dft", "energy_above_hull_meV_per_atom": 80, "magnetic_order": "none"}, "notes_on_the_results": {"notes": ["The plasma frequency is 1.16 eV in the ab plane and 1.12 along c, with a root mean square of 1.14. On their own k-mesh, these sums have 0.14 states per eV and atom at the Fermi level.", "The resistivity times λ is 100 × 10⁻¹⁶ Ω m² in the ab plane and 157 along c, with a harmonic mean of 114.", "In this method it has few carriers, whose number rests on a slight overlap of the bands, so these figures are only rough."]}, "run_times": {"this_property": ["r²SCAN single point with band energies (8 atoms, 288 k-points, bands at 48 k-points): 23 s on 4 vCPUs (Intel Xeon).", "r²SCAN single point with band energies, 6 runs (8 atoms, 288 k-points): from 7 s (bands at 150 k-points) to 15 s (bands at 320 k-points) on 16 vCPUs, summing to 69 s.", "BoltzTraP2, band interpolation and Boltzmann transport, 4 runs (8 atoms, 3 bands): from 2 s (48 irreducible k-points) to 11 s (1,007 irreducible k-points) on 4 vCPUs (Intel Xeon), summing to 21 s.", "Together these used 21 vCPU-minutes."]}}